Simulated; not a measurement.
{"formula": "Ca2CuZn2P3", "space_group": "P6_3/mmc", "property": "electric field gradients and quadrupole couplings", "method": {"name": "r²SCAN", "program": "dft", "known_error": "In our tests on 74 crystals, 83 quadrupole couplings of various elements lay typically 10% from the measured ones, and within 25% four times in five, though small ones can be far off."}, "notes": ["The gradients are for atoms at rest. Vzz is the tensor's principal value of largest size. A coupling is the size of eQVzz/h, for the isotope's tabulated quadrupole moment Q (Stone, IAEA, INDC(NDS)-0833, 2021). A site's number counts its element's sites in the structure's order."], "caution": "The crystal's structure or ground state is in some doubt; see the notes after the results.", "structure": {"cell": {"a": 4.014, "c": 21.466}, "sites": [["Ca", "4e", 0, 0, 0.1586], ["Cu", "2c", "1/3", "2/3", 0.25], ["Zn", "4f", "1/3", "2/3", 0.5425], ["P", "2d", "1/3", "2/3", 0.75], ["P", "4f", "1/3", "2/3", 0.075]], "relaxed_in": "r²SCAN", "starting_structure": "a measured one from the Crystallography Open Database"}, "values": {"sites": {"Ca": {"Vzz_1e21_V_per_m2": -0.32, "asymmetry": 0.0, "isotope": "43Ca", "quadrupole_coupling_size_MHz": 0.318, "highest_NQR_line_MHz": 0.068}, "Cu": {"Vzz_1e21_V_per_m2": 11.1, "asymmetry": 0.0, "Vzz_axis": "along c", "isotope": "63Cu", "quadrupole_coupling_size_MHz": 59.3, "highest_NQR_line_MHz": 29.7}, "Zn": {"Vzz_1e21_V_per_m2": 1.67, "asymmetry": 0.0, "isotope": "67Zn", "quadrupole_coupling_size_MHz": 4.94, "highest_NQR_line_MHz": 1.48}, "P1": {"Vzz_1e21_V_per_m2": -1.37, "asymmetry": 0.0}, "P2": {"Vzz_1e21_V_per_m2": -0.46, "asymmetry": 0.0}}}, "ground_state": {"method": "r²SCAN", "program": "dft", "energy_above_hull_meV_per_atom": 0, "magnetic_order": "none"}, "notes_on_the_results": {"notes": ["By Löwdin's projections, Cu's d orbitals hold 9.74 electrons, and dxy + dx²−y² − (dxz + dyz)/2 − dz² is −0.04, with z along the axis of Vzz. These counts move charge from anions to cations, so they compare only between sites with like neighbours, and to about 0.03 electron. A positive imbalance makes Vzz more positive, but uneven p orbitals, which aren't counted, often outweigh it.", "The remaining notes are on the crystal's structure and ground state.", "In r²SCAN, a gap as narrow as this crystal's is often half the real one, or less."]}, "run_times": {"this_property": ["r²SCAN single point with electric field gradients (16 atoms, 162 k-points): 8 s on 4 vCPUs (AMD EPYC).", "r²SCAN single point (16 atoms, 162 k-points): 31 s on 4 vCPUs (AMD EPYC).", "Together these used 2.6 vCPU-minutes."]}}